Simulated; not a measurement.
{"formula": "Ag4Zn2F9", "space_group": "C2/c", "property": "electric field gradients and quadrupole couplings", "method": {"name": "r²SCAN", "program": "dft", "known_error": "In our tests on 74 crystals, none a known magnet or with a U, 83 quadrupole couplings lay typically 10% from the measured ones, but small ones can be far off, and in four salts with nearly degenerate d orbitals Fe's Mössbauer splittings were mostly 1.6 to 3 times too large."}, "notes": ["The gradients are for atoms at rest. Vzz is the tensor's principal value of largest size. A coupling is the size of eQVzz/h, for the isotope's tabulated quadrupole moment Q (Stone, IAEA, INDC(NDS)-0833, 2021). A site's number counts its element's sites in the structure's order.", "The gradients are those of the magnetic state, whose order, uneven filling of the orbitals or slight distortion can give a site a gradient or an asymmetry that the structure's symmetry forbids. Where it makes a site's atoms differ, the largest is given. An NQR line leaves out the hyperfine field of that order, which would split it.", "The remaining notes are on the crystal's structure and ground state.", "Without a U, r²SCAN can turn an insulating oxide or halide with moments into a metal.", "r²SCAN can give a metal moments that are too large, or that the real one lacks, and can choose the wrong order."], "caution": "Some of these results are doubtful; see the notes after them.", "values": {"sites": {"Ag1": {"Vzz_1e21_V_per_m2": 5.12, "asymmetry": 0.73}, "Ag2": {"Vzz_1e21_V_per_m2": -2.26, "asymmetry": 0.12}, "Zn": {"Vzz_1e21_V_per_m2": -1.19, "asymmetry": 0.96, "Vzz_axis": "at 33° to its shortest bond (to F)", "isotope": "67Zn", "quadrupole_coupling_size_MHz": 3.5, "highest_NQR_line_MHz": 0.931}, "F1": {"Vzz_1e21_V_per_m2": -4.07, "asymmetry": 0.1}, "F2": {"Vzz_1e21_V_per_m2": -7.96, "asymmetry": 0.53}, "F3": {"Vzz_1e21_V_per_m2": -4.44, "asymmetry": 0.13}, "F4": {"Vzz_1e21_V_per_m2": 5.97, "asymmetry": 0.92}, "F5": {"Vzz_1e21_V_per_m2": -6.22, "asymmetry": 0.92}}}, "structure": {"cell": {"a": 10.022, "b": 5.727, "c": 14.842, "beta": 94.99}, "sites": [["Ag", "8f", 0.1646, 0.0158, 0.1905], ["Ag", "8f", 0.174, 0.0273, 0.4822], ["Zn", "8f", 0.0045, 0.4898, 0.8499], ["F", "4e", 0, 0.7638, 0.25], ["F", "8f", -0.0016, 0.1935, 0.4055], ["F", "8f", 0.1325, 0.3718, 0.2556], ["F", "8f", 0.1428, 0.3259, 0.5989], ["F", "8f", 0.1618, 0.3605, 0.9221]], "relaxed_in": "r²SCAN", "starting_structure": "a calculated one from the Alexandria database"}, "ground_state": {"method": "r²SCAN", "program": "dft", "energy_above_hull_meV_per_atom": 50, "magnetic_order": "ferromagnetic", "kind_of_order_is_decided_in_this_method": false}, "notes_on_the_results": {"notes": ["At Ag1, Ag2, F1, F2, F3, F4 and F5, a coarser mesh of k-points may change the gradient by up to a quarter, or by 0.04 × 10²¹ V/m² where it is small.", "Where the asymmetry is near 1, Vzz's sign and axis say little.", "The remaining notes are on the crystal's structure and ground state.", "The magnetic order is undecided, since the lowest states are too close to rank with confidence.", "The ground state's Fermi level lies about 0.1 eV below a gap of about 1.6 eV, with 2 holes between them for every 30 atoms."]}, "run_times": {"this_property": ["r²SCAN single point with electric field gradients, 2 runs (30 atoms, spin-polarised): 75 s (120 k-points) and 2.2 min (243 k-points) on 16 vCPUs (AMD EPYC)."]}}